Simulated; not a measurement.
{"formula": "Sr2TiO4", "space_group": "I4/mmm", "property": "thermal expansion", "method": {"name": "the quasi-harmonic approximation to first order (Grüneisen's relation), by finite displacements in r²SCAN", "program": "The DFT code for the forces and stresses, with our own scripts for the phonons and their sums", "known_error": "In our test of r²SCAN on 31 insulators without moments, mostly simple and all bonded in three dimensions, the mean coefficient near 300 K was typically 9% from the measured one, and nine in ten were within 20%, while the seven whose axes were compared, all uniaxial, were typically 1 × 10⁻⁶/K off along an axis and 4 at worst, which a crystal that expands more may exceed."}, "notes": ["The phonons are frozen waves at 2 special wavevectors, in supercells of up to 28 atoms, with the crystal pulled and pushed by up to 0.8%.", "The modes and the stiffness are kept as at 0 K, so above 300 K a real crystal's coefficient usually rises further than these do.", "The full quasi-harmonic approximation, which lets the crystal soften as it swells, tends to overshoot in insulators. Here the full approximation takes each frequency as a straight line in the strain. In our test on seven cubic crystals, a fifth to a third of its rise over the first-order value came from that simplification.", "In our test, a finer set of wavevectors typically moved the Grüneisen parameter of a group of modes by under 0.1, but by up to 0.4, and its mean frequency by up to 6%.", "The listed modes are at the volume of 0 K, and their Grüneisen parameters are for pressure from all sides. A single mode's is less sure than a group's, above all at a low frequency.", "Left out are defects, melting and other changes of phase, and any anharmonicity beyond the modes' shift with strain.", "A mean coefficient is over the directions, and at one temperature unless a range is named. The bulk moduli are Reuss's bound. Those at 0 and 300 K are the static lattice's at those temperatures' volumes, so they have only the softening that comes from swelling. The modes are grouped by frequency, and their Grüneisen parameters are weighted by heat capacity. Those, the thermal pressures and any compliances are at the volume of 0 K with zero-point motion, and the mean coefficient is the thermal pressure over three times the modulus there.", "Wavevectors q are in the reciprocal axes of the conventional cell.", "The remaining notes are on the crystal's structure and ground state.", "The gap in r²SCAN is typically 20 to 30% too narrow, by our tests."], "caution": "The crystal's structure or ground state is in some doubt; see the notes after the results.", "structure": {"cell": {"a": 3.889, "c": 12.584}, "sites": [["Sr", "4e", 0, 0, 0.3547], ["Ti", "2a", 0, 0, 0], ["O", "4c", 0, 0.5, 0], ["O", "4e", 0, 0, 0.1579]], "relaxed_in": "r²SCAN", "starting_structure": "a measured one from the Crystallography Open Database"}, "values": {"mean_linear_expansion_at_300_K_1e-6_per_K": 11.1, "expansion_by_axis_at_300_K_1e-6_per_K": {"a": 10.9, "b": 10.9, "c": 11.4}, "thermal_pressure_by_axis_at_300_K_MPa_per_K": {"a": 4.5, "b": 4.5, "c": 4.5}, "compliances_at_0_K_per_TPa": {"S11 + S12": 3.72, "S13": -1.26, "S33": 5.02}, "mean_linear_expansion_by_temperature_1e-6_per_K": {"100 K": 6.3, "200 K": 9.6, "300 K": 11.1, "400 K": 11.8, "500 K": 12.1, "700 K": 12.5, "1000 K": 12.7, "1300 K": 12.8}, "mean_linear_expansion_from_300_to_1000_K_1e-6_per_K": 12.3, "fully_quasi_harmonic_expansion_at_300_K_1e-6_per_K": 11.8, "mean_gruneisen_parameter_at_300_K": 1.8, "mean_frequency_by_third_of_the_modes_cm-1": {"lowest": 129, "middle": 264, "highest": 507}, "gruneisen_parameter_by_third_of_the_modes": {"lowest": 2.5, "middle": 1.5, "highest": 1.2}, "part_of_mean_expansion_by_third_of_the_modes_1e-6_per_K": {"lowest": 6.0, "middle": 3.2, "highest": 1.9}, "thermal_pressure_at_300_K_MPa_per_K": 4.5, "zero_point_swelling_percent_of_volume": 0.71, "volume_at_300_K_Å3_per_atom": 13.78, "density_at_300_K_g_per_cm3": 4.94, "static_bulk_modulus_GPa": 139, "bulk_modulus_at_0_K_GPa": 135, "bulk_modulus_at_300_K_GPa": 131, "heat_capacity_at_constant_pressure_at_300_K_J_per_K_mol_atoms": 20.9, "specific_heat_at_300_K_J_per_g_K": 0.509, "calculated_wavevectors": [{"at": "q = (1/4, 1/4, 1/2)", "percent_of_zone": 50.0, "modes_as_cm-1_and_gruneisen_parameter": [[83, 2.9], [98, 2.7], [114, 2.4], [121, 3.1], [136, 2.0], [165, 2.4], [179, 1.41], [180, 2.47], [203, 1.77], [238, 0.91], [241, 1.66], [293, 0.74], [345, 1.23], [350, 1.9], [384, 0.49], [389, 1.51], [451, 0.87], [488, 1.14], [510, 1.0], [538, 2.14], [781, 1.52]]}, {"at": "q = (1/4, 1/4, 1)", "percent_of_zone": 50.0, "modes_as_cm-1_and_gruneisen_parameter": [[82, 3.6], [112, 3.1], [113, 2.6], [123, 2.0], [150, 2.4], [159, 2.3], [170, 0.91], [176, 2.37], [201, 2.13], [232, 1.62], [247, 0.96], [286, 0.67], [344, 1.25], [352, 1.87], [380, 0.49], [406, 1.61], [446, 0.9], [501, 1.03], [504, 0.98], [539, 2.13], [778, 1.51]]}]}, "measured": ["Measured: density 4.7 g/cm³.", "Measured: heat capacity 34.34 cal/(mol K) (298 K).", "Measured: heat capacity 143.6 J/(mol K) (298.16 K).", "Measured: linear thermal expansion coefficient 12.7 10⁻⁶/K (K2NiF4 type, along c, 298 to 1273 K).", "Measured: linear thermal expansion coefficient 12.25 10⁻⁶/K (K2NiF4 type, along a, 298 to 1273 K).", "Measured: volume 13.58 Å³/atom (diffraction)."], "ground_state": {"method": "r²SCAN", "program": "dft", "energy_above_hull_meV_per_atom": 0, "magnetic_order": "none"}, "notes_on_the_results": {"notes": ["The wavevectors were chosen by the learned potentials PET-OMAD and PET-MAD, which give 12.6 and 11.4 × 10⁻⁶/K for the mean coefficient, on structures that the potentials relaxed and DFT didn't. In our tests such a set typically missed a denser one's mean coefficient by 1%, and one time in ten by 4%, and an axis by three times as much.", "No mode at these wavevectors has a negative Grüneisen parameter.", "In DFT the crystal has no imaginary mode at the wavevectors that were calculated for these numbers, near the volume that zero-point motion gives it. It is stable throughout the zone in the learned potentials PET-OMAD, PET-MAD and PET-OMat, on structures that the potentials relaxed and DFT didn't.", "A separate calculation of its harmonic spectrum, by frozen waves, found no imaginary mode at its own wavevectors.", "The remaining notes are on the crystal's structure and ground state.", "Learned potentials relaxed some other structures of this formula and put them higher, and DFT didn't calculate them, so one may still be lower."]}, "run_times": {"this_property": ["The learned potential PET-OMAD, relaxation, and quasi-harmonic phonons in supercells (7-atom unit cell): 1.9 min on 4 vCPUs (Intel Xeon).", "The learned potential PET-MAD, relaxation, and quasi-harmonic phonons in supercells (7-atom unit cell): 2.5 min on 4 vCPUs (Intel Xeon).", "The learned potential PET-OMat, relaxation, and quasi-harmonic phonons in supercells (7-atom unit cell): 1.9 min on 4 vCPUs (Intel Xeon).", "r²SCAN single point, 14 runs (7 atoms, 243 k-points): 4 to 7 s each on 4 vCPUs (AMD EPYC), summing to 81 s.", "r²SCAN single point, 44 runs (28 atoms): from 17 s (64 k-points) to 35 s (72 k-points) on 16 vCPUs (AMD EPYC), summing to 17 min.", "Together these used 4.9 vCPU-hours."]}}